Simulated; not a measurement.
{"formula": "ErCo5P3", "space_group": "Pnma", "property": "relaxed structure and formation energy", "method": {"name": "r²SCAN", "program": "our DFT code", "known_error": "On magnetic metals in our tests, it missed measured formation enthalpies by 0.08 eV per atom and volumes by 2% on average. Its competing phases and elements may have used any of our builds. Put on one zero, their energies agreed within 0.13 meV per atom in nine of ten, but about one magnetic run in fifty ended in another state."}, "notes": ["A learned potential took the relaxation's first steps, and DFT finished it. No distortion of lower symmetry was looked for, except any that an order of spins or orbitals brings, so the crystal may be unstable against one.", "The hull is built from a list of measured and predicted phases of these elements, in the same method. Most of those were relaxed by a learned potential and then loosely by DFT, which in a few left the potential's cell as it was.", "The states at the Fermi level are averaged over about 0.1 eV.", "A label such as Co1 counts that element's sites, in the structure's order.", "Er is calculated as trivalent, with its 4f electrons held in the core, so their moment and levels are left out. Its PAW file is pslibrary's, regenerated with an added f projector that was set by agreement with VASP.", "Holding 4f in the core leaves false steps in formation energy from one lanthanide to the next. The energy above the hull mostly cancels these steps. r²SCAN puts the magnetic metals Cr, Fe and Co too low in energy beside many of their compounds, so one that has been made can seem unstable, most of all where that element is among its competing phases. In our tests, the formation energies of CoSb, Co₂P, Zr₂Co, HfCo₂, FeGe, FeSi and Cr₃Si lay about 0.1 to 0.2 eV per atom above measured ones, but those of Pt's alloys with Cr or Fe (CrPt₃, FePt, FePt₃ and Fe₃Pt) lay about as far below. A frozen 4f shell overstates the lanthanides' contraction.", "r²SCAN can give a metal moments that are too large, or that the real one lacks, and can choose the wrong order."], "caution": "Some of these results are doubtful; see the notes after them.", "values": {"formation_energy_eV_per_atom": -0.793, "energy_above_hull_meV_per_atom": 0, "band_gap_eV": 0.0, "states_at_fermi_level_per_eV_per_atom": 0.38, "unenhanced_sommerfeld_coefficient_mJ_per_K2_per_mol_of_atoms": 0.9, "density_g_per_cm3": 8.6, "volume_Å3_per_atom": 11.91, "magnetic_order_without_4f_moments": "antiferromagnetic", "kind_of_order_is_decided_in_this_method": false, "net_moment_without_4f_moments_μB_per_formula_unit": 0.0, "dimensions_of_bonding": 3, "is_polar": false, "nearest_neighbours_Å": {"Co–P": 2.14, "Er–P": 2.76}, "neighbours": {"Er": "6 P (2 at 2.76, 2 at 2.81 and 2 at 2.82 Å), 11 Co at 2.86 to 3.21 Å and 2 Er at 3.64 Å [ErP₆ trigonal prism; 2 more P at 3.61 to 3.70 Å]", "Co1 and Co2": "4 P at 2.14 to 2.32 Å, 5 Co at 2.52 to 2.75 Å and 3 Er at 2.95 to 3.09 Å [CoP₄ tetrahedron, angles 103 to 112°]", "Co3": "4 P (1 at 2.14, 1 at 2.16 and 2 at 2.22 Å), 7 Co at 2.49 to 2.72 Å and 1 Er at 2.92 Å [CoP₄ tetrahedron, angles 98 to 114°]", "Co4": "4 P (2 at 2.27 and 2 at 2.30 Å), 5 Co (1 at 2.55, 2 at 2.64 and 2 at 2.69 Å) and 3 Er (2 at 2.86 and 1 at 3.06 Å) [CoP₄ tetrahedron, angles 104 to 113°]", "Co5": "5 P (1 at 2.21, 2 at 2.45 and 2 at 2.57 Å), 8 Co at 2.58 to 2.75 Å and 1 Er at 3.21 Å", "P1": "7 Co (5 at 2.14 to 2.24 and 2 at 2.57 Å) and 2 Er at 2.81 Å", "P2 and P3": "7 Co at 2.14 to 2.45 Å and 2 Er at 2.76 to 2.82 Å"}, "lowest_mixture_of_other_formulas": [{"formula": "Er2Co12P7", "space_group": "P-6", "share_of_atoms": 0.636, "formation_energy_eV_per_atom": -0.744, "structure_is_from": "the Materials Project"}, {"formula": "Er5Co19P12", "space_group": "P-62m", "share_of_atoms": 0.364, "formation_energy_eV_per_atom": -0.856, "structure_is_from": "the Materials Project"}], "energy_above_that_mixture_meV_per_atom": -9}, "structure": {"cell": {"a": 11.619, "b": 3.635, "c": 10.151}, "sites": [["Er", "4c", 0.202, 0.25, 0.0816], ["Co", "4c", 0.1757, 0.25, 0.7791], ["Co", "4c", 0.198, 0.25, 0.3829], ["Co", "4c", 0.4324, 0.25, 0.967], ["Co", "4c", 0.4872, 0.25, 0.5931], ["Co", "4c", 0.4921, 0.25, 0.2133], ["P", "4c", 0.1134, 0.25, 0.5808], ["P", "4c", 0.3673, 0.25, 0.7702], ["P", "4c", 0.3915, 0.25, 0.398]], "relaxed_in": "r²SCAN", "before_relaxation": {"source": "a calculated one from the Materials Project", "space_group": "Pnma", "cell": {"a": 11.617, "b": 3.624, "c": 10.158}, "sites": [["Er", "4c", 0.2016, 0.25, 0.0814], ["Co", "4c", 0.1753, 0.25, 0.778], ["Co", "4c", 0.1989, 0.25, 0.3824], ["Co", "4c", 0.4329, 0.25, 0.9663], ["Co", "4c", 0.4869, 0.25, 0.5943], ["Co", "4c", 0.4894, 0.25, 0.2118], ["P", "4c", 0.1141, 0.25, 0.5797], ["P", "4c", 0.3667, 0.25, 0.7697], ["P", "4c", 0.3922, 0.25, 0.3987]]}}, "notes_on_the_results": {"notes": ["Through its 6 P, Er shares faces with 2 Er, edges with 12 Co, and corners with 18 Co. Through their 4 P, Co1, Co2 and Co4 each share edges with 3 Er and 5 Co, and corners with 2 Er and 14 Co (Co–P–Co 103 to 148°). Through its 4 P, Co3 shares edges with 1 Er and 7 Co, and corners with 6 Er and 10 Co (Co–P–Co 103 to 137°). Through its 5 P, Co5 shares edges with 2 Er and 10 Co, and corners with 6 Er and 10 Co (Co–P–Co 118 to 141°).", "The formation energy is relative to hcp Er (taken without spin, though weak 5d moments would lower that metal by about 20 meV per atom in r²SCAN with 4f frozen), ferromagnetic fcc Co (lower in r²SCAN than its usual form) and black P (measured enthalpies usually start from red P or else from white P, which lies higher).", "Learned potentials relaxed some other structures of this formula and put them higher, and DFT didn't calculate them. The nearest is in space group Cmcm, and is estimated to lie about 85 meV per atom higher.", "The relaxed crystal is itself among the listed phases, one from the Materials Project, and the Materials Project or the COD lists a sample in its space group.", "The magnetic order is undecided, since the lowest states are too close to rank with confidence."]}, "run_times": {"relaxation_and_ground_state": ["The learned potential PET-OMat, first guess at the structure, which DFT may not use (36 atoms): 12 s on 4 vCPUs (AMD EPYC).", "Our DFT code, r²SCAN single point (36 atoms, 24 k-points, spin-polarised): 66 s on 4 vCPUs (Intel Xeon).", "Our DFT code, r²SCAN single point, 62 runs: from 15 s (36 atoms, 90 k-points, spin-polarised, light settings) to 4.5 min (36 atoms, 84 k-points, spin-polarised, light settings) on 16 vCPUs, summing to 91 min.", "Our DFT code, r²SCAN relaxation, 3 runs (36 atoms, 96 k-points, spin-polarised): from 84 s (6 steps) to 4.0 min (5 steps) on 16 vCPUs (Intel Xeon), summing to 7.8 min.", "Our DFT code, r²SCAN single point, with its SCF unconverged (36 atoms, 84 k-points, spin-polarised, light settings): 14 min on 16 vCPUs (Intel Xeon).", "Our DFT code, r²SCAN single point (36 atoms, 84 k-points, spin-polarised, light settings): 7.9 min on 32 vCPUs (Intel Xeon).", "Our DFT code, r²SCAN single point with band energies (36 atoms, 240 k-points, bands at 132 k-points, spin-polarised): 4.2 min on 16 vCPUs (Intel Xeon).", "Together these used 36 vCPU-hours."]}}